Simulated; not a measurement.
{"material": "amorphous SiO₂/largely crystalline HfO₂ with an oxide layer of 75% C and 25% Dy", "family": "dipole layers between amorphous silica and largely crystalline hafnia", "design": {"dopant": "Dy", "codopant": "C", "share": 75}, "added_cations_1e14_per_cm2": {"C": 5.44, "Dy": 1.81}, "method": "Learned potentials made this structure. NEP89 quenched the two films, and PET-MAD relaxed them, and then, with every mass set to 25 u, melted the middle of the stack at 5000 K, held it at 3200 K for 4.5 ps, cooled it to 1400 K in 9 ps and then to 100 K, and relaxed it. r²SCAN in our DFT code at 500 eV (PAW, Γ point, dipole correction) then relaxed it for up to 12 steps, towards 0.12 eV/Å. Atoms tagged 0 stayed where the potentials put them, and those tagged 2 moved as one body. The undoped stacks' and crystalline oxides' values were calculated beforehand in our DFT code, with the same PAW files. A threshold shift is the vacuum step of a blank, which is the same stack with a layer of HfO₂, less this stack's. The learned potential is poor for open 4f shells, so it melted Y in place of Dy, and only the DFT relaxation tells the two apart. There Dy is trivalent, with its 4f electrons held in the core, so their levels are left out of the gap. In trials with C alone, no chain of bonds joined the silica to the hafnia in 12 of 16 cells. The shift of such a cell is that of two separate faces with the oxide between them, and not of a bonded gate stack. About half of the carbon was free CO₂.", "check_against_measurements": "This method missed its check: for six elements, differences between mean shifts were 0.32 V off, where 0.25 was allowed and predicting no change gives 0.44. That supports a large change's direction, and not its size. The other quantities are unchecked. No measured shift was compared for C. Measured with Dy alone, in other stacks: about −0.25 V from a 1 nm cap, of which an unknown share reached the interface (Van Elshocht et al., Journal of Vacuum Science and Technology B 27, 209, 2009).", "limits": "There is no silicon channel, gate metal or fixed charge, and the layer was put at the interface by hand. The potentials have no explicit long-range electrostatics. PET-MAD's energies favour large dipoles more than r²SCAN's do, so it probably exaggerates differences between layers. The slab's free faces can set its gap. The melt's height is fixed by an assumed volume for each oxide, which the added thickness mostly repeats.", "note": "This is one small glass. Its step scatters from glass to glass by 0.6 to 1.2 V, depending on the layer, so only the mean of many is a prediction. A state's shares are as our DFT code divides it among the atoms, and another division would give other shares.", "caution": "Some of these results are doubtful; see the notes after them.", "zero_of_the_shifts": "The blank only adds HfO₂ to HfO₂, which should shift nothing, yet its vacuum step lies 0.26 ± 0.05 V from that of the stack with no layer, for an unknown cause. So the zero of these shifts is unsure by about that much, and those from the blank were mostly more negative than the measured ones.", "r2SCAN": {"vacuum_step_hafnia_less_silica_eV": -1.703, "slab_gap_eV": 4.192, "highest_filled_state_shares": {"Si": 0.0, "O": 0.95, "Hf": 0.05, "C": 0.0, "Dy": 0.0}, "lowest_empty_state_shares": {"Si": 0.0, "O": 0.39, "Hf": 0.59, "C": 0.01, "Dy": 0.0}, "threshold_shift_V": 0.098, "largest_force_left_eV_per_angstrom": 0.324, "dopants": {"C": {"effective_coordination_number": 2.3, "oxygen_bond_angstrom": 1.198, "share_of_its_oxygens_on_Si": 0.0, "share_of_its_oxygens_on_Hf": 0.36}, "Dy": {"effective_coordination_number": 5.53, "oxygen_bond_angstrom": 2.257, "share_of_its_oxygens_on_Si": 0.31, "share_of_its_oxygens_on_Hf": 0.38}}, "Si_O_Si_bridges": 45, "oxygens_on_one_Si": 6, "O_O_bonds": 0}, "structure_from_the_learned_potentials": {"cell_angstrom": [10.5, 10.5, 30.0], "elements": "Si Si O O Si O O Si O Si Si Si O O O O Si Si O O O O Si O O O O O Si O Si O O O O O Si O Si O Si O O O O O O O O O Si O Si Si Si Si O Si O O O O O Si Si O O O O O O Si O Hf O Hf O O O O O O O O O Hf O Hf Hf O O O O O O Hf Hf O Hf Hf O O O O O O Hf Hf O Hf Hf Hf O O Hf O Hf O O Hf O Hf O O Hf Hf O Hf O O O O O O Hf O O O O Hf O Hf O O C O O O O C Dy C O C C O Dy O O O O O O O O C O", "tags": "01100001000110100010110101011010010101101011100000010111000111101101010122212111112121121221121211112112222111212221222222221211222111221122111111111111111111111111111", "positions_angstrom": [[4.136, 7.156, 6.318], [7.052, 9.552, 11.995], [7.798, 2.931, 11.193], [8.192, 3.64, 8.637], [0.783, 10.255, 5.97], [3.46, 0.611, 9.002], [5.888, 6.121, 8.537], [3.896, 6.39, 11.615], [10.328, 5.417, 7.915], [1.398, 2.364, 6.464], [1.23, 7.497, 5.89], [5.448, 7.706, 14.054], [7.76, 8.265, 11.194], [1.045, 3.868, 6.04], [2.652, 2.928, 10.07], [9.166, 0.664, 8.836], [3.33, 0.616, 7.395], [4.938, 7.411, 8.934], [4.801, 6.786, 12.875], [4.761, 0.127, 6.856], [5.996, 1.859, 12.711], [6.406, 6.604, 14.814], [5.347, 4.935, 7.515], [3.522, 0.948, 11.57], [4.253, 4.158, 8.424], [6.388, 8.87, 13.33], [7.31, 9.97, 7.071], [1.068, 6.2, 9.982], [8.877, 7.14, 10.749], [4.71, 5.647, 6.199], [8.656, 3.852, 10.173], [0.608, 2.029, 7.845], [0.932, 1.259, 5.335], [1.062, 0.877, 10.183], [3.703, 7.352, 7.877], [4.165, 4.878, 11.048], [5.804, 9.42, 7.14], [5.18, 2.474, 10.317], [7.057, 6.149, 16.205], [8.168, 1.87, 6.69], [10.424, 1.656, 9.272], [9.794, 10.191, 6.567], [8.052, 0.343, 12.357], [5.884, 10.323, 11.113], [2.354, 6.57, 12.12], [0.265, 6.257, 5.446], [1.03, 7.616, 7.519], [5.348, 8.243, 6.072], [2.071, 10.156, 6.989], [5.714, 8.797, 8.643], [7.937, 3.423, 7.063], [10.078, 3.011, 10.113], [8.584, 0.428, 7.314], [2.634, 1.307, 10.227], [4.102, 3.663, 9.968], [0.846, 6.163, 11.63], [6.418, 3.913, 6.886], [10.377, 4.962, 6.353], [2.784, 7.264, 5.462], [4.334, 7.392, 10.417], [10.114, 7.264, 11.818], [0.328, 4.916, 12.511], [8.519, 2.735, 13.655], [0.256, 6.779, 8.684], [5.152, 1.258, 11.438], [8.562, 5.47, 10.61], [2.973, 2.084, 6.766], [9.453, 7.564, 9.272], [0.846, 8.879, 5.119], [6.801, 7.271, 17.356], [8.918, 4.305, 6.108], [7.648, 1.98, 12.528], [3.605, 0.269, 24.817], [10.225, 7.267, 23.353], [6.091, 2.017, 23.053], [8.605, 5.347, 20.844], [6.089, 5.516, 23.06], [4.809, 7.438, 20.986], [2.219, 8.14, 18.887], [3.19, 4.465, 17.378], [4.73, 3.532, 21.158], [3.495, 0.406, 16.288], [0.84, 9.015, 23.061], [6.739, 4.736, 17.032], [0.837, 5.518, 23.066], [0.739, 7.0, 19.627], [7.925, 3.077, 18.832], [2.312, 2.018, 24.445], [6.078, 3.753, 19.662], [8.854, 3.766, 24.822], [8.814, 2.022, 22.858], [9.578, 7.23, 21.117], [10.09, 0.384, 21.177], [3.567, 2.024, 22.861], [7.417, 3.588, 21.172], [10.225, 3.767, 23.35], [5.983, 10.429, 19.564], [2.322, 2.242, 19.432], [1.374, 3.495, 18.157], [8.907, 2.212, 20.608], [6.09, 9.016, 23.058], [10.246, 9.096, 19.298], [9.981, 3.87, 21.184], [3.566, 9.015, 22.864], [3.603, 3.766, 24.82], [8.812, 5.516, 22.865], [2.311, 5.516, 24.45], [3.196, 8.578, 20.732], [7.739, 0.505, 20.323], [8.824, 9.182, 20.717], [2.311, 9.015, 24.448], [0.892, 0.36, 19.469], [8.854, 0.27, 24.812], [8.852, 7.267, 24.823], [7.56, 9.015, 24.446], [1.756, 7.357, 21.247], [10.228, 0.267, 23.345], [6.412, 3.766, 24.871], [3.562, 5.516, 22.863], [7.562, 2.018, 24.442], [3.602, 7.266, 24.818], [4.978, 0.268, 23.347], [6.415, 0.269, 24.871], [1.162, 3.765, 24.877], [3.721, 1.839, 20.743], [7.56, 5.516, 24.448], [8.644, 5.704, 15.837], [8.724, 4.491, 17.6], [1.165, 0.268, 24.871], [1.162, 7.269, 24.881], [6.412, 7.267, 24.874], [4.686, 9.046, 18.773], [4.901, 0.146, 21.197], [0.822, 0.027, 13.473], [4.974, 3.766, 23.346], [8.814, 9.013, 22.863], [5.246, 1.831, 19.238], [0.943, 2.304, 13.875], [0.84, 2.019, 23.058], [4.975, 7.265, 23.347], [10.344, 3.752, 16.743], [5.746, 7.18, 19.093], [1.698, 5.078, 14.989], [6.859, 5.699, 19.908], [2.473, 0.917, 16.81], [1.392, 5.205, 19.098], [10.358, 2.054, 19.079], [4.608, 5.169, 18.966], [3.839, 4.412, 14.405], [3.889, 5.369, 17.896], [3.346, 8.71, 16.925], [0.88, 1.16, 13.66], [4.396, 8.314, 15.095], [10.429, 8.655, 15.875], [2.781, 4.745, 14.696], [2.102, 2.11, 16.659], [9.887, 4.234, 14.309], [7.103, 8.605, 19.838], [1.725, 0.075, 17.545], [0.97, 8.139, 16.003], [7.561, 1.549, 15.88], [6.757, 10.485, 17.378], [2.416, 0.023, 20.68], [4.027, 6.56, 17.442], [9.407, 9.167, 15.765], [7.16, 0.778, 16.62], [9.39, 5.764, 18.961]]}, "structure_after_r2SCAN": {"cell_angstrom": [10.5, 10.5, 30.0], "elements": "Si Si O O Si O O Si O Si Si Si O O O O Si Si O O O O Si O O O O O Si O Si O O O O O Si O Si O Si O O O O O O O O O Si O Si Si Si Si O Si O O O O O Si Si O O O O O O Si O Hf O Hf O O O O O O O O O Hf O Hf Hf O O O O O O Hf Hf O Hf Hf O O O O O O Hf Hf O Hf Hf Hf O O Hf O Hf O O Hf O Hf O O Hf Hf O Hf O O O O O O Hf O O O O Hf O Hf O O C O O O O C Dy C O C C O Dy O O O O O O O O C O", "tags": "01100001000110100010110101011010010101101011100000010111000111101101010122212111112121121221121211112112222111212221222222221211222111221122111111111111111111111111111", "positions_angstrom": [[4.136, 7.156, 6.318], [7.083, 9.494, 11.881], [7.789, 2.901, 11.158], [8.192, 3.64, 8.637], [0.783, 10.255, 5.97], [3.46, 0.611, 9.002], [5.888, 6.121, 8.537], [3.93, 6.346, 11.562], [10.328, 5.417, 7.915], [1.398, 2.364, 6.464], [1.23, 7.497, 5.89], [5.793, 7.422, 13.843], [7.773, 8.194, 11.119], [1.045, 3.868, 6.04], [2.635, 2.889, 10.058], [9.166, 0.664, 8.836], [3.33, 0.616, 7.395], [4.938, 7.411, 8.934], [4.984, 6.576, 12.731], [4.761, 0.127, 6.856], [6.036, 1.762, 12.663], [6.958, 6.365, 14.313], [5.347, 4.935, 7.515], [3.526, 0.907, 11.564], [4.253, 4.158, 8.424], [6.481, 8.784, 13.227], [7.31, 9.97, 7.071], [1.154, 6.254, 9.935], [8.909, 7.08, 10.746], [4.71, 5.647, 6.199], [8.673, 3.822, 10.162], [0.608, 2.029, 7.845], [0.932, 1.259, 5.335], [1.056, 0.834, 10.186], [3.703, 7.352, 7.877], [4.106, 4.836, 10.999], [5.804, 9.42, 7.14], [5.165, 2.438, 10.304], [7.426, 5.648, 15.68], [8.168, 1.87, 6.69], [10.434, 1.632, 9.267], [9.794, 10.191, 6.567], [8.092, 0.267, 12.206], [5.874, 10.262, 11.053], [2.419, 6.608, 12.117], [0.265, 6.257, 5.446], [1.03, 7.616, 7.519], [5.348, 8.243, 6.072], [2.071, 10.156, 6.989], [5.714, 8.797, 8.643], [7.937, 3.423, 7.063], [10.087, 2.979, 10.115], [8.584, 0.428, 7.314], [2.624, 1.272, 10.228], [4.082, 3.618, 9.94], [0.936, 6.164, 11.565], [6.418, 3.913, 6.886], [10.377, 4.962, 6.353], [2.784, 7.264, 5.462], [4.339, 7.398, 10.409], [10.158, 7.204, 11.807], [0.486, 4.816, 12.293], [8.612, 2.546, 13.568], [0.256, 6.779, 8.684], [5.156, 1.201, 11.4], [8.589, 5.43, 10.609], [2.973, 2.084, 6.766], [9.462, 7.54, 9.278], [0.846, 8.879, 5.119], [7.004, 6.56, 16.952], [8.918, 4.305, 6.108], [7.682, 1.885, 12.445], [3.703, -0.649, 24.257], [10.323, 6.348, 22.793], [6.189, 1.099, 22.493], [8.722, 4.434, 20.288], [6.187, 4.598, 22.5], [4.881, 6.506, 20.447], [2.232, 7.378, 18.378], [3.305, 3.57, 16.828], [4.79, 2.642, 20.621], [3.716, -0.298, 16.002], [0.938, 8.097, 22.501], [6.994, 4.135, 16.189], [0.936, 4.599, 22.507], [0.821, 6.136, 19.085], [8.001, 2.261, 18.246], [2.41, 1.099, 23.885], [6.167, 2.84, 19.194], [8.952, 2.847, 24.262], [8.912, 1.104, 22.298], [9.687, 6.331, 20.568], [10.186, -0.522, 20.616], [3.665, 1.106, 22.301], [7.533, 2.661, 20.636], [10.323, 2.848, 22.79], [6.082, 9.546, 19.011], [2.403, 1.37, 18.878], [1.488, 2.668, 17.623], [9.024, 1.303, 20.03], [6.188, 8.098, 22.498], [10.278, 8.207, 18.72], [10.095, 2.95, 20.616], [3.664, 8.097, 22.305], [3.701, 2.848, 24.26], [8.91, 4.598, 22.305], [2.409, 4.597, 23.89], [3.299, 7.701, 20.2], [7.849, -0.381, 19.72], [8.907, 8.285, 20.167], [2.409, 8.097, 23.888], [0.968, -0.562, 18.897], [8.952, -0.649, 24.252], [8.95, 6.348, 24.263], [7.658, 8.097, 23.886], [1.863, 6.457, 20.69], [10.326, -0.651, 22.785], [6.51, 2.847, 24.311], [3.66, 4.598, 22.303], [7.66, 1.099, 23.882], [3.7, 6.348, 24.258], [5.076, -0.651, 22.787], [6.513, -0.65, 24.311], [1.26, 2.847, 24.317], [3.79, 0.929, 20.186], [7.658, 4.597, 23.888], [9.041, 5.264, 15.478], [8.788, 3.672, 17.021], [1.263, -0.651, 24.311], [1.26, 6.35, 24.321], [6.51, 6.349, 24.314], [4.738, 8.149, 18.322], [4.988, -0.759, 20.64], [1.137, -0.376, 13.512], [5.072, 2.848, 22.786], [8.912, 8.094, 22.303], [5.327, 0.949, 18.714], [1.078, 1.936, 13.388], [0.938, 1.1, 22.498], [5.073, 6.346, 22.787], [10.492, 3.051, 16.233], [5.855, 6.29, 18.587], [2.043, 4.497, 14.574], [6.96, 4.797, 19.388], [2.592, 0.138, 16.323], [1.547, 4.373, 18.556], [10.443, 1.131, 18.502], [4.837, 4.266, 18.289], [4.186, 3.822, 13.999], [4.0, 4.499, 17.314], [3.383, 7.959, 16.527], [1.106, 0.772, 13.455], [4.822, 7.786, 15.035], [10.6, 7.93, 15.327], [3.124, 4.149, 14.289], [2.131, 1.285, 16.083], [10.168, 3.904, 14.022], [7.148, 7.727, 19.393], [1.796, -0.754, 16.959], [1.137, 7.385, 15.381], [7.385, 0.81, 15.302], [6.765, 9.668, 16.82], [2.496, -0.852, 20.126], [4.022, 5.714, 16.925], [9.586, 8.47, 15.276], [7.062, -0.0, 16.045], [9.496, 4.862, 18.435]]}, "notes_on_the_results": {"known_limit": "Where our DFT code holds a lanthanide's 4f shell in the core, it uses pslibrary's PAW files with an added f projector. That projector was set by agreement with VASP, so a repeat in VASP isn't wholly independent. "}, "run_times": ["melt and quench of 2 cells with the learned potential PET-MAD, 64 runs (167 atoms): 2,157 to 5,094 s each on 4 vCPUs (AMD EPYC, Intel Xeon).", "r²SCAN relaxation in our DFT code, 122 runs (167 atoms): 182 to 1,385 s each on 16 vCPUs (AMD EPYC, Intel Xeon).", "HSE06 single point in our DFT code, 4 runs (167 atoms): 470 to 719 s each on 16 vCPUs (AMD EPYC).", "r²SCAN relaxation in our DFT code (167 atoms): 643 s on 16 vCPUs (AMD EPYC)."]}